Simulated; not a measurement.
{"material": "CuZn(110) on TiSi₂(010) (C49 structure)", "family": "metal films on silicides and a germanide", "design": {"metal": "CuZn(110)", "substrate": "C49-TiSi2(010)"}, "interface": "CuZn(110) on TiSi₂(010) (C49 structure)", "metal_structure": "caesium chloride", "model": "A clean film on a clean face, at 0 K. It is strained to a common cell with at least six of its atoms to a layer, and never to a smaller one or a multiple of that, even where the two lattices match, so it usually meets the face at many different sites. The work of adhesion is the work to part them, or twice the metal's surface energy if that is less. The contact angle follows from it by the Young–Dupré equation.", "method": "r²SCAN+rVV10 with PAW at 450 eV, in the DFT code. The learned potential PET-MAD searched for the face's reconstruction and the film's placing, and DFT relaxed the lowest that it found, with the ceramic's lower half held and the film's outer layers rigid. There is no dipole correction. Each material's crystal and surface energy, and an insulator's band edges, were calculated once beforehand, and aren't among this design's timed runs.", "check_against_measurements": {"summary": "No measurement of wetting was found for these crystals, so the values are unchecked. On insulating oxides and halides, the same method's changes were 0.73 J/m² off, against 0.84 for predicting none.", "properties": {}}, "known_limit": "The work to part is the strained film's, while the metal's surface energy is the unstrained one. The contact angle, the cap on the work of adhesion and any interface energy therefore mix the two, and may be biased where the strain changes the film's area by over 5%, as it does in this cell. The size of that bias wasn't calculated.", "warnings": ["The film is perfectly ordered, and none of its elements is let gather at a face. Its contact angle is only formal."], "caution": "Some of these results are doubtful; see the notes after them.", "work_of_adhesion_J_per_m2": 2.79, "work_to_part_J_per_m2": 2.79, "work_to_part_before_sides_relax_J_per_m2": 3.52, "work_to_part_by_PET_MAD_J_per_m2": 2.5, "given_back_as_sides_relax_J_per_m2": {"film": 0.65, "ceramic": 0.08}, "contact_angle_degrees": 43, "metal_surface_energy_J_per_m2": 1.61, "ceramic_surface_energy_mean_of_both_faces_J_per_m2": 2.02, "first_layer_above_highest_ceramic_atom_angstrom": 1.66, "first_layer_to_nearest_ceramic_atom": {"Cu–Si": {"least_angstrom": 2.36, "mean_angstrom": 2.4, "film_atoms": 6, "film_atoms_near_the_least": 6, "near_means_within_angstrom": 0.35}, "Cu–Ti": {"least_angstrom": 2.77, "mean_angstrom": 2.83, "film_atoms": 6, "film_atoms_near_the_least": 6, "near_means_within_angstrom": 0.35}, "Zn–Si": {"least_angstrom": 2.47, "mean_angstrom": 2.51, "film_atoms": 6, "film_atoms_near_the_least": 6, "near_means_within_angstrom": 0.35}, "Zn–Ti": {"least_angstrom": 2.77, "mean_angstrom": 2.9, "film_atoms": 6, "film_atoms_near_the_least": 6, "near_means_within_angstrom": 0.35}}, "in_the_top_angstrom_of_a_cell_of_the_bare_face": "1 Si and 1 Ti", "area_angstrom2": 75.3, "film_principal_strains": [0.0493, 0.0008], "angle_as_laid_between_film_shortest_in_plane_bond_and_face_shortest_repeat_degrees": 0.0, "k_mesh": [4, 3, 1], "crystals": ["TiSi₂ is indexed in Cmcm, with a = 3.521 Å, b = 13.469 Å, c = 3.562 Å, as DFT relaxed it. It started from the Materials Project's entry mp-1077503, which PET-MAD relaxed first.", "CuZn is indexed in Pm-3m, with a = 2.906 Å, as DFT relaxed it. It started from the Crystallography Open Database's entry 9008814, which PET-MAD relaxed first."], "structure_relaxed_by_PET_MAD": {"cell_angstrom": [[0.0, 7.125, 0.0], [-10.564, 0.0, 0.0], [0.0, 0.0, 30.863]], "elements": ["Si", "Si", "Si", "Si", "Si", "Si", "Ti", "Ti", "Ti", "Ti", "Ti", "Ti", "Si", "Si", "Si", "Si", "Si", "Si", "Si", "Si", "Si", "Si", "Si", "Si", "Ti", "Ti", "Ti", "Ti", "Ti", "Ti", "Si", "Si", "Si", "Si", "Si", "Si", "Si", "Si", "Si", "Si", "Si", "Si", "Ti", "Ti", "Ti", "Ti", "Ti", "Ti", "Si", "Si", "Si", "Si", "Si", "Si", "Si", "Si", "Si", "Si", "Si", "Si", "Ti", "Ti", "Ti", "Ti", "Ti", "Ti", "Si", "Si", "Si", "Si", "Si", "Si", "Zn", "Zn", "Zn", "Zn", "Zn", "Zn", "Cu", "Cu", "Cu", "Cu", "Cu", "Cu", "Zn", "Zn", "Zn", "Zn", "Zn", "Zn", "Cu", "Cu", "Cu", "Cu", "Cu", "Cu", "Zn", "Zn", "Zn", "Zn", "Zn", "Zn", "Cu", "Cu", "Cu", "Cu", "Cu", "Cu", "Zn", "Zn", "Zn", "Zn", "Zn", "Zn", "Cu", "Cu", "Cu", "Cu", "Cu", "Cu"], "positions_angstrom": [[-7.048, 0.886, 5.5], [-7.048, 4.448, 5.5], [-3.527, 0.886, 5.5], [-3.527, 4.448, 5.5], [-0.005, 0.886, 5.5], [-0.005, 4.448, 5.5], [-5.286, 2.667, 5.985], [-5.286, 6.23, 5.985], [-1.765, 2.667, 5.985], [-1.765, 6.23, 5.985], [-8.808, 2.667, 5.985], [-8.808, 6.23, 5.985], [-5.285, 0.888, 7.952], [-5.285, 4.451, 7.952], [-1.764, 0.888, 7.952], [-1.764, 4.451, 7.952], [-8.806, 0.888, 7.952], [-8.806, 4.451, 7.952], [-7.046, 2.67, 7.958], [-7.046, 6.232, 7.958], [-3.524, 2.67, 7.958], [-3.524, 6.232, 7.958], [-0.003, 2.67, 7.958], [-0.003, 6.232, 7.958], [-7.044, 0.89, 9.954], [-7.044, 4.452, 9.954], [-3.522, 0.89, 9.954], [-3.522, 4.452, 9.954], [-0.001, 0.89, 9.954], [-0.001, 4.452, 9.954], [-5.282, 2.672, 10.545], [-5.282, 6.234, 10.545], [-1.761, 2.672, 10.545], [-1.761, 6.234, 10.545], [-8.804, 2.672, 10.545], [-8.804, 6.234, 10.545], [-5.282, 0.891, 12.133], [-5.279, 4.452, 12.134], [-1.759, 0.89, 12.135], [-1.756, 4.452, 12.132], [-8.795, 0.89, 12.13], [-8.801, 4.453, 12.134], [-7.041, 2.676, 12.744], [-7.035, 6.23, 12.74], [-3.518, 2.672, 12.733], [-3.521, 6.233, 12.733], [0.008, 2.668, 12.741], [0.006, 6.238, 12.735], [-7.03, 0.893, 14.718], [-7.038, 4.457, 14.742], [-3.526, 0.892, 14.719], [-3.508, 4.458, 14.722], [0.011, 0.893, 14.725], [0.001, 4.457, 14.716], [-5.275, 2.68, 14.74], [-5.274, 6.232, 14.751], [-1.76, 2.67, 14.738], [-1.76, 6.242, 14.738], [-8.797, 2.675, 14.757], [-8.794, 6.238, 14.737], [-5.29, 0.903, 16.703], [-5.244, 4.439, 16.7], [-1.779, 0.884, 16.676], [-1.751, 4.46, 16.691], [-8.751, 0.867, 16.712], [-8.838, 4.48, 16.697], [-7.041, 2.695, 17.369], [-6.989, 6.221, 17.395], [-3.502, 2.646, 17.403], [-3.541, 6.269, 17.44], [-0.007, 2.638, 17.279], [0.003, 6.264, 17.312], [0.08, 8.046, 19.118], [-6.692, 8.095, 19.246], [-3.096, 4.491, 19.163], [-10.669, 11.52, 19.127], [-8.762, 6.279, 19.216], [-5.177, 10.241, 19.242], [-1.768, 9.569, 19.039], [-7.221, 11.567, 18.97], [-3.777, 8.006, 19.158], [-1.699, 6.423, 18.994], [-8.847, 9.802, 18.984], [-5.266, 5.919, 19.138], [-3.087, 9.439, 21.201], [-8.279, 9.204, 21.284], [-4.779, 6.981, 21.287], [-1.434, 11.798, 21.257], [-10.162, 6.875, 21.312], [-6.538, 11.621, 21.294], [-0.298, 9.467, 21.166], [-5.714, 9.24, 21.363], [-2.227, 7.113, 21.27], [-9.079, 11.616, 21.116], [-7.396, 6.822, 21.283], [-4.079, 11.743, 21.348], [-1.31, 8.135, 23.308], [-6.592, 8.135, 23.308], [-3.071, 5.76, 23.308], [-10.113, 10.51, 23.308], [-8.353, 5.76, 23.308], [-4.831, 10.51, 23.308], [-2.19, 10.51, 23.308], [-7.472, 10.51, 23.308], [-3.951, 8.135, 23.308], [-0.43, 5.76, 23.308], [-9.233, 8.135, 23.308], [-5.712, 5.76, 23.308], [-3.071, 9.323, 25.363], [-8.353, 9.323, 25.363], [-4.831, 6.948, 25.363], [-1.31, 11.698, 25.363], [-10.113, 6.948, 25.363], [-6.592, 11.698, 25.363], [-0.43, 9.323, 25.363], [-5.712, 9.323, 25.363], [-2.19, 6.948, 25.363], [-9.233, 11.698, 25.363], [-7.472, 6.948, 25.363], [-3.951, 11.698, 25.363]]}, "structure_relaxed_by_DFT": {"cell_angstrom": [[0.0, 7.125, 0.0], [-10.564, 0.0, 0.0], [0.0, 0.0, 30.863]], "elements": ["Si", "Si", "Si", "Si", "Si", "Si", "Ti", "Ti", "Ti", "Ti", "Ti", "Ti", "Si", "Si", "Si", "Si", "Si", "Si", "Si", "Si", "Si", "Si", "Si", "Si", "Ti", "Ti", "Ti", "Ti", "Ti", "Ti", "Si", "Si", "Si", "Si", "Si", "Si", "Si", "Si", "Si", "Si", "Si", "Si", "Ti", "Ti", "Ti", "Ti", "Ti", "Ti", "Si", "Si", "Si", "Si", "Si", "Si", "Si", "Si", "Si", "Si", "Si", "Si", "Ti", "Ti", "Ti", "Ti", "Ti", "Ti", "Si", "Si", "Si", "Si", "Si", "Si", "Zn", "Zn", "Zn", "Zn", "Zn", "Zn", "Cu", "Cu", "Cu", "Cu", "Cu", "Cu", "Zn", "Zn", "Zn", "Zn", "Zn", "Zn", "Cu", "Cu", "Cu", "Cu", "Cu", "Cu", "Zn", "Zn", "Zn", "Zn", "Zn", "Zn", "Cu", "Cu", "Cu", "Cu", "Cu", "Cu", "Zn", "Zn", "Zn", "Zn", "Zn", "Zn", "Cu", "Cu", "Cu", "Cu", "Cu", "Cu"], "positions_angstrom": [[-7.048, 0.886, 5.5], [-7.048, 4.448, 5.5], [-3.527, 0.886, 5.5], [-3.527, 4.448, 5.5], [-0.005, 0.886, 5.5], [-0.005, 4.448, 5.5], [-5.286, 2.667, 5.985], [-5.286, 6.23, 5.985], [-1.765, 2.667, 5.985], [-1.765, 6.23, 5.985], [-8.808, 2.667, 5.985], [-8.808, 6.23, 5.985], [-5.285, 0.888, 7.952], [-5.285, 4.451, 7.952], [-1.764, 0.888, 7.952], [-1.764, 4.451, 7.952], [-8.806, 0.888, 7.952], [-8.806, 4.451, 7.952], [-7.046, 2.67, 7.958], [-7.046, 6.232, 7.958], [-3.524, 2.67, 7.958], [-3.524, 6.232, 7.958], [-0.003, 2.67, 7.958], [-0.003, 6.232, 7.958], [-7.044, 0.89, 9.954], [-7.044, 4.452, 9.954], [-3.522, 0.89, 9.954], [-3.522, 4.452, 9.954], [-0.001, 0.89, 9.954], [-0.001, 4.452, 9.954], [-5.282, 2.672, 10.545], [-5.282, 6.234, 10.545], [-1.761, 2.672, 10.545], [-1.761, 6.234, 10.545], [-8.804, 2.672, 10.545], [-8.804, 6.234, 10.545], [-5.278, 0.892, 12.138], [-5.28, 4.454, 12.138], [-1.757, 0.892, 12.138], [-1.758, 4.454, 12.136], [-8.799, 0.892, 12.136], [-8.795, 4.454, 12.137], [-7.037, 2.673, 12.723], [-7.036, 6.238, 12.723], [-3.518, 2.676, 12.714], [-3.52, 6.235, 12.716], [0.007, 2.676, 12.718], [0.007, 6.235, 12.713], [-7.029, 0.897, 14.734], [-7.031, 4.457, 14.736], [-3.517, 0.896, 14.725], [-3.51, 4.457, 14.731], [0.014, 0.891, 14.72], [0.005, 4.462, 14.721], [-5.27, 2.679, 14.738], [-5.271, 6.237, 14.748], [-1.755, 2.673, 14.725], [-1.754, 6.241, 14.722], [-8.793, 2.678, 14.738], [-8.791, 6.238, 14.732], [-5.275, 0.906, 16.708], [-5.252, 4.446, 16.699], [-1.766, 0.886, 16.661], [-1.744, 4.47, 16.684], [-8.757, 0.886, 16.705], [-8.817, 4.474, 16.686], [-7.032, 2.691, 17.369], [-6.99, 6.233, 17.378], [-3.488, 2.65, 17.386], [-3.531, 6.276, 17.416], [-0.011, 2.655, 17.279], [0.017, 6.262, 17.284], [0.077, 8.05, 19.054], [-6.755, 8.087, 19.199], [-3.135, 4.496, 19.085], [-10.657, 11.533, 19.099], [-8.777, 6.251, 19.152], [-5.177, 10.205, 19.186], [-1.759, 9.605, 19.018], [-7.207, 11.574, 18.936], [-3.729, 8.003, 19.122], [-1.679, 6.387, 18.961], [-8.854, 9.832, 18.952], [-5.266, 5.934, 19.094], [-3.121, 9.449, 21.145], [-8.281, 9.17, 21.22], [-4.8, 6.992, 21.231], [-1.47, 11.77, 21.201], [-10.18, 6.859, 21.243], [-6.522, 11.604, 21.244], [-0.299, 9.457, 21.109], [-5.734, 9.225, 21.299], [-2.253, 7.121, 21.195], [-9.063, 11.601, 21.055], [-7.398, 6.779, 21.204], [-4.093, 11.763, 21.277], [-1.325, 8.129, 23.22], [-6.607, 8.129, 23.22], [-3.085, 5.754, 23.22], [-10.128, 10.504, 23.22], [-8.368, 5.754, 23.22], [-4.846, 10.504, 23.22], [-2.205, 10.504, 23.22], [-7.487, 10.504, 23.22], [-3.966, 8.129, 23.22], [-0.444, 5.754, 23.22], [-9.248, 8.129, 23.22], [-5.726, 5.754, 23.22], [-3.085, 9.317, 25.275], [-8.368, 9.317, 25.275], [-4.846, 6.942, 25.275], [-1.325, 11.692, 25.275], [-10.128, 6.942, 25.275], [-6.607, 11.692, 25.275], [-0.444, 9.317, 25.275], [-5.726, 9.317, 25.275], [-2.205, 6.942, 25.275], [-9.248, 11.692, 25.275], [-7.487, 6.942, 25.275], [-3.966, 11.692, 25.275]]}, "notes_on_the_results": {"warnings": ["The first layer's atoms have moved sideways against one another by 1.0 Å in rms, so that layer has turned or rearranged under the rest of the film, and the results are for that structure. In PET-MAD this placing takes 2.50 J/m² to part, against a median of 2.30 for all 16.", "The ceramic's top, from which the height is taken, is at its highest Si, and 0.23 Å above the bare face's. Of the atoms in its outer 1 Å, 5 of 6 Si have risen by 0.10 to 0.23 Å. The rest have kept their heights within 0.1 Å.", "Relaxed from where they part, the two sides would give 2.87 J/m². The work to part is less, since a side lies lower when it's relaxed as it was first made."]}, "run_times": ["search of a film's placings with PET-MAD (120 atoms): 157 s on 16 vCPUs (AMD EPYC).", "r²SCAN+rVV10 relaxation of a slab, 6 runs (48 to 120 atoms): 83 to 925 s each on 16 vCPUs (AMD EPYC, Intel Xeon)."]}